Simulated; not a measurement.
{"formula": "V3Rh3Pd2", "space_group": "Immm", "property": "magnetic ground state among collinear orders", "method": {"name": "r²SCAN", "program": "dft", "known_error": "On metals of V to Ni other than oxides and halides in our tests, it told rightly whether a magnet has a net moment or is an antiferromagnet in 82 of 96, made strong magnets' net moments 14% too large on average, and gave moments to 13 of 22 that have no magnetic order. Its competing phases and elements may have used any of our builds. Put on one zero, their energies agreed within 0.13 meV per atom in nine of ten, but about one magnetic run in fifty ended in another state."}, "notes": ["The moments are spins alone, and a site's is that within a sphere whose radius is about 0.4 of its atom's shortest bond.", "A label such as V2 counts that element's sites, in the structure's order.", "Plain r²SCAN's moments in the antiferromagnetic metals that we tested were about right where the measured ones are large, but 1 to 2 μB too high where those are about 2 μB or less. Plain r²SCAN also gives moments, small or large, to many metals that have no magnetic order."], "caution": "Some of these results are doubtful; see the notes after them.", "values": {"magnetic_order": "antiferromagnetic", "kind_of_order_is_decided_in_this_method": true, "net_moment_μB_per_formula_unit": 0.0, "site_moments_μB": {"V2": [1.26, -1.26]}, "list_of_orders": [{"order": "the ground state's order (spins opposed in all of the V2–V2 pairs at 3.70 Å, none at 3.74 Å and half at 4.79 Å)", "energy_meV_per_magnetic_atom": -39}, {"order": "spins opposed in none of the V2–V2 pairs at 3.70 Å, all at 3.74 Å and all at 4.79 Å (1.0 μB on only 2/3 of the V)", "energy_meV_per_magnetic_atom": -28}, {"order": "spins opposed in half of the V1–V2 pairs at 2.68 Å, all of the V2–V2 pairs at 3.70 Å, all at 3.74 Å and half at 4.79 Å (1.0 μB on V)", "energy_meV_per_magnetic_atom": -8.2}, {"order": "spins opposed in all of the V1–V2 pairs at 2.68 Å, none of the V2–V2 pairs at 3.70 Å, none at 3.74 Å and all at 4.79 Å (0.6 μB on V)", "energy_meV_per_magnetic_atom": -6.6}, {"order": "no moments", "energy_meV_per_magnetic_atom": 0}]}, "structure": {"cell": {"a": 3.686, "b": 3.849, "c": 15.583}, "sites": [["V", "2a", 0, 0, 0], ["V", "4j", 0.5, 0, 0.3775], ["Rh", "2c", 0.5, 0.5, 0], ["Rh", "4j", 0.5, 0, 0.1204], ["Pd", "4i", 0, 0, 0.2534]], "relaxed_in": "r²SCAN", "starting_structure": "a calculated one from the Alexandria database"}, "ground_state": {"method": "r²SCAN", "program": "dft", "energy_above_hull_meV_per_atom": 51}, "notes_on_the_results": {"notes": ["By their coarse meshes of k-points, the list's energies can be several meV off.", "Spins are opposed in all of the V2–V2 pairs at 3.69 Å and in none at 3.82 Å. The spins form alternating (110) layers, 2.7 Å apart. Only some starts reach its moments, and DFT often gives such a metal moments that the real one lacks, so this one's may not be real.", "This is the lowest state found from 15 collinear starts. The list's distances and energies, per magnetic atom, are from rougher runs with fewer k-points, on the structure relaxed from parallel spins. With the two compared states relaxed and with the full k-points, this state lies 44 meV per magnetic atom below the state without moments. The list leaves out further states, from −7.4 up. The atoms that count as magnetic here are 2/3 of the V."]}}